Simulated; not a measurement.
{"formula": "HfTaCr4", "space_group": "F-43m", "property": "surface energy and work function", "of": {"face": "(1 0 0)", "terminations": ["half a plane of Hf, with 2 Cr at 0.87 Å beneath it as cut", "half a plane of Hf, with 2 Cr at 0.87 Å beneath it as cut"]}, "method": {"name": "r²SCAN on a slab", "program": "dft", "known_error": "In our r²SCAN tests, work functions were 0.2 eV too low on average and up to 0.7 (37 faces of 16 crystals), and five elements' mean surface energies within 21% of measurement; compounds' are untested."}, "notes": ["The slab has no spin, so any moment that Cr would take up at the face is left out.", "The surface stress is rough: in our test on one face of a metal, it went from 0.8 to 1.9 N/m with the mesh and the thickness.", "The cut leaves half of one plane on each side, and a face that ends in a whole plane can have very different values.", "The cut breaks 24.7 Hf–Cr (2.89 Å), 16.5 Cr–Cr (2.46 Å), 16.5 Ta–Cr (2.89 Å) and 8.2 Hf–Ta (3.02 Å) bonds per nm², for the two new faces together.", "The slab's two sides end in the same planes, but their atoms may lie differently, so its energy and stress are their means, and any pair of numbers has one for each.", "The slab is bare and stoichiometric. A learned potential (PET-OMat) chose its cut and starting positions, from which r²SCAN relaxed it, with its middle held. A reconstruction may have been missed, and no other thickness was tried.", "The values leave out spin–orbit coupling.", "The remaining notes are on the crystal's structure and ground state.", "r²SCAN puts the magnetic metals Cr, Fe and Co too low in energy beside many of their compounds, so one that has been made can seem unstable, most of all where that element is among its competing phases."], "values": {"mean_surface_energy_J_per_m2": 3.52, "work_function_eV": [3.86, 3.76], "mean_tensile_surface_stress_averaged_over_directions_N_per_m": 4.0, "outer_atoms_move_out_from_slab_middle_A": [{"Hf": -0.14}, {"Hf": -0.12}]}, "structure": {"cell": {"a": 6.97}, "sites": [["Hf", "4a", 0, 0, 0], ["Ta", "4c", 0.25, 0.25, 0.25], ["Cr", "16e", 0.6248, 0.6248, 0.6248]], "relaxed_in": "r²SCAN", "starting_structure": "a calculated one, made by putting other elements into a structure from the Materials Project or the Crystallography Open Database and relaxing it with the learned potential PET-OMat", "slab": {"atoms": 48, "thickness_A": 13.9, "surface_cell": {"a": 4.93, "b": 9.86, "gamma": 90.0}}}, "ground_state": {"method": "r²SCAN", "program": "dft", "energy_above_hull_meV_per_atom": 66, "magnetic_order": "none"}, "notes_on_the_results": {"notes": ["Another cut of this face gives 3.41 J/m², as the mean of its two sides."]}, "run_times": {"this_property": ["The learned potential PET-OMat, first guess at the structure, which DFT may not use (6 atoms): 9 s on 4 vCPUs (AMD EPYC).", "The learned potential PET-OMat, screening and relaxations of candidate slabs, 3 runs (at most 112 atoms): from 45 s (1 face) to 2.5 min (7 faces) on 16 vCPUs, summing to 4.3 min.", "r²SCAN relaxation in a fixed cell, 7 runs (cell with vacuum): from 21 s (24 atoms, 64 k-points, 6 steps) to 6.2 min (48 atoms, 32 k-points, 11 steps) on 16 vCPUs, summing to 18 min.", "r²SCAN single point, 10 runs: from 17 s (24 atoms, 121 k-points, cell with vacuum) to 4.6 min (48 atoms, 66 k-points, cell with vacuum) on 16 vCPUs, summing to 19 min.", "r²SCAN single point, 3 runs (6 atoms): from 68 s (2,057 k-points) to 87 s (2,376 k-points) on 4 vCPUs, summing to 3.8 min.", "Together these used 11 vCPU-hours.", "These runs were for 7 cuts of its faces together."]}}